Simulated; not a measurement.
{"what": "The passage of one Pd atom through monolayer 1T-TiS₂ with one S vacancy in the upper face.", "series": ["Metals through monolayer 1T-TiS₂ with one S vacancy in the upper face (the metal changes)", "Pd through openings in monolayer 1T-TiS₂ (the opening changes)", "Pd through sheets with one chalcogen vacancy in the upper face (the sheet changes)"], "method": "Plane-wave PAW DFT in our DFT code, with a smooth cutoff about 390 eV, Gaussian smearing of 0.05 eV, a dipole correction and a search for lower electronic states at each minimum and top. Structures, and every value that names no other method, are from r²SCAN+rVV10 on a shifted 2×2 k-mesh, at its own lattice constant. The values of HSE06+rVV10, rev-vdW-DF2, RPBE are single points at those structures, and not their own minima or saddles. HSE06's rVV10 has our DFT code's own fitted damping. RPBE has no dispersion. VASP 6.6.1 repeated r²SCAN+rVV10's single points with its own PAW datasets, at 600 eV. Each value under energies includes the change that r²SCAN+rVV10 gave on a shifted 4×4 k-mesh. The periodic cell is neutral, with one guest, and the sheet free-standing, with no substrate, metal film or field. Energies are static, with no zero-point or thermal terms, and with collinear spin and no spin–orbit coupling.", "search": "The learned potential PET-MAD-S 1.6 proposed the structures: it dropped the atom on up to ten spots of each face (or of one, where they're alike) and put it at 16 random places in the sheet, all within 2.6 Å of the defect's middle, and relaxed 11 ways through, of which 1 had its minima relaxed in DFT. The minima and tops given here were then relaxed in r²SCAN+rVV10, with every atom free and the cell fixed, the tops by a climbing elastic band. The atom was also dropped into the widest channel in r²SCAN+rVV10 itself. The path is the lowest over all those hops, which may be joined through copies by symmetry. Hops that looked far lower than the highest weren't climbed. No path was tried on which the atom stays behind in place of one of the sheet's, so a lower route may exist.", "lab_check": "The barriers are unchecked, as we found no measured one for a metal's passage through a known opening. Against related measurements, mostly on supported sheets or bulk crystals, r²SCAN+rVV10 missed two of our marks. Taking a top under the free atom's energy plus 0.3 eV as passable, it gave 4 of 5 reported outcomes (3 of them inferred with DFT's help), but not the only one that was blocked, Au at bilayer silica. For K on graphene it gave a binding 46% (0.46 eV) stronger, and a height just over 7% lower, than those on graphite, against marks of 25% and 7%. It met our marks on 6 bond lengths in graphene's holes (1.2% off on average; 4 are EXAFS fits of N-doped carbon powders) and on adatoms' sites and magnetism (5 of 6 right, but not Co's site).", "known_errors": "The search can miss a lower path or minimum. A second one, with other random starts and twice the effort, moved 5 of 58 random cases' barriers by over 0.1 eV: one down by 0.4 eV (53%), and four up by 8 to 14%. Another learned potential led DFT to a barrier over 0.1 eV lower in 2 of 27 (by 4 to 5%), and to such a deeper minimum in 1 of 28 (by 7% of its binding). Cells about twice as large moved 10 barriers by 0.05 eV on average (1.5% of their mean, but 45% of the smallest), and their binding energies by up to 7%, though the cases that depend most on the k-mesh weren't among them. In 4 cases VASP, on the same structures, differed by up to 0.02 eV in the barrier (at most 8%) and up to 0.13 eV in the binding energy (29% of that one).", "definitions": "A minimum counts if the guest has pulled none of the sheet's atoms from its place and lies within 3.4 Å of the defect's axis, or else only where no other was found. A landing is the lowest such one that an atom dropped from that side relaxed into, which can lie within the sheet, or at which the proposed paths stopped at over 1.9 Å from the middle on that side, if the way from there has the same top. A barrier is the path's top over that landing, so it leaves out the energy to get away again afterwards. The binding energy is the free atom's and the empty sheet's, less that of the deepest minimum that counts, which needn't lie on the path. A height is over the sheet's middle plane, as that lies about the atom. The solid metal is fcc Pd.", "empty_sheet": {"cell": "Ti16S31", "unstrained_lattice_constant_A": 3.411, "faces_are_alike": false, "widest_straight_channel_radius_to_the_nuclei_A": 1.9, "cell_moment_muB": {"r²SCAN+rVV10": 1.98, "HSE06+rVV10": 2.0, "rev-vdW-DF2": 1.12, "RPBE": 1.4, "r²SCAN+rVV10 in VASP": 1.98}, "work_function_of_the_upper_face_eV": 5.68, "about": "This is the lowest form that was found from starts near the plain cut. One whose atoms have hopped to other sites could be lower.", "largest_move_as_the_opening_relaxed_A": 0.4}, "free_atom_moment_muB": {"r²SCAN+rVV10": 0.0, "HSE06+rVV10": 0.0, "rev-vdW-DF2": 0.0, "RPBE": 0.0, "r²SCAN+rVV10 in VASP": 0.0}, "outcome": "In r²SCAN+rVV10 the cell's moment is 0 μB at the upper landing and 2 at the top, so the barrier assumes that the spin changes freely on the way.", "energies": {"barrier_from_above_eV": {"r²SCAN+rVV10": 1.1, "HSE06+rVV10": 0.92, "rev-vdW-DF2": 1.09, "RPBE": 1.22, "r²SCAN+rVV10 in VASP": 1.13}, "barrier_from_below_eV": {"r²SCAN+rVV10": 1.05, "HSE06+rVV10": 0.81, "rev-vdW-DF2": 1.1, "RPBE": 1.31, "r²SCAN+rVV10 in VASP": 1.05}, "binding_energy_eV": {"r²SCAN+rVV10": 3.54, "HSE06+rVV10": 2.95, "rev-vdW-DF2": 3.23, "RPBE": 2.24, "r²SCAN+rVV10 in VASP": 3.54}, "top_over_the_free_atom_eV": {"r²SCAN+rVV10": -2.43, "HSE06+rVV10": -2.03, "rev-vdW-DF2": -2.14, "RPBE": -1.03, "r²SCAN+rVV10 in VASP": -2.42}, "deepest_minimum_over_the_solid_metal_eV": {"r²SCAN+rVV10": 0.9}, "top_over_the_solid_metal_eV": {"r²SCAN+rVV10": 2.01}, "deepest_minimum_over_an_adatom_on_the_perfect_sheet_eV": {"r²SCAN+rVV10": 0.15, "HSE06+rVV10": 0.18, "rev-vdW-DF2": 0.18, "RPBE": 0.27}, "top_over_an_adatom_on_the_perfect_sheet_eV": {"r²SCAN+rVV10": 1.26, "HSE06+rVV10": 1.1, "rev-vdW-DF2": 1.27, "RPBE": 1.49}}, "agreement": {"barrier_from_above": "The 4 functionals span 0.30 eV (27% of r²SCAN+rVV10's value), and agree on the sign.", "binding_energy": "The 4 functionals span 1.30 eV (37% of r²SCAN+rVV10's value), and agree on the sign.", "top_over_the_free_atom": "The 4 functionals span 1.40 eV (58% of r²SCAN+rVV10's value), and agree on the sign."}, "rates": {"about": "log₁₀ of the passages a second of an atom at the upper landing, by Arrhenius's law with an assumed, and not calculated, attempt frequency of 10¹³ per second. It leaves out getting away on the far side, and the atom's leaving by easier ways.", "at_100_C": {"r²SCAN+rVV10": -1.9, "HSE06+rVV10": 0.6, "rev-vdW-DF2": -1.7, "RPBE": -3.5, "spread_in_decades": 4.1}, "at_400_C": {"r²SCAN+rVV10": 4.8, "HSE06+rVV10": 6.1, "rev-vdW-DF2": 4.8, "RPBE": 3.9, "spread_in_decades": 2.2}}, "landing_from_above": {"height_A": 1.53, "nearest_neighbours_A": {"Ti": [2.56, 2.57, 2.57]}, "guest_hirshfeld_moment_muB": 0.0, "guest_bader_charge_e": -0.47, "largest_move_of_a_sheet_atom_A": 0.31, "cell_moment_muB": {"r²SCAN+rVV10": 0.0, "HSE06+rVV10": 0.0, "rev-vdW-DF2": 0.0, "RPBE": 0.0, "r²SCAN+rVV10 in VASP": 0.0}, "work_function_of_the_upper_face_eV": 5.78}, "landing_from_below": {"height_A": -1.74, "nearest_neighbours_A": {"S": [2.25, 2.25, 2.25], "Ti": [2.72, 2.73, 2.75]}, "guest_hirshfeld_moment_muB": 0.01, "guest_bader_charge_e": -0.05, "largest_move_of_a_sheet_atom_A": 0.4, "cell_moment_muB": {"r²SCAN+rVV10": 1.98, "HSE06+rVV10": 2.0, "rev-vdW-DF2": 1.11, "RPBE": 1.24, "r²SCAN+rVV10 in VASP": 1.98}, "work_function_of_the_upper_face_eV": 5.66}, "top_of_the_path": {"height_A": -0.15, "nearest_neighbours_A": {"S": [2.39, 2.39, 2.4], "Ti": [2.45, 2.45, 2.47]}, "guest_hirshfeld_moment_muB": 0.01, "guest_bader_charge_e": -0.15, "largest_move_of_a_sheet_atom_A": 0.21, "cell_moment_muB": {"r²SCAN+rVV10": 1.99, "HSE06+rVV10": 2.0, "rev-vdW-DF2": 1.23, "RPBE": 1.65, "r²SCAN+rVV10 in VASP": 1.99}, "work_function_of_the_upper_face_eV": 5.71, "energy_of_bending_the_sheet_alone_eV": 0.86}, "path": {"about": "From above to below, in r²SCAN+rVV10, without the finer mesh. Energies count from the landing from above, and the images' include the smearing's entropy.", "steps": [{"minimum_eV": 0.0, "height_A": 1.53, "nearest_neighbours_A": {"Ti": [2.56, 2.57, 2.57]}}, {"hop": "climbed", "top_eV": 0.29, "images_height_A": [1.53, 1.59, 1.69, 1.73, 1.84], "images_eV": [0.0, 0.13, 0.28, 0.23, 0.21], "images_cell_moment_muB": [0.0, 0.0, 0.9, 1.0, 1.0]}, {"minimum_eV": 0.21, "height_A": 1.84, "nearest_neighbours_A": {"S": [2.3, 2.3], "Ti": [2.8, 2.84, 2.85]}}, {"hop": "climbed", "top_eV": 1.11, "images_height_A": [1.84, 1.19, 1.15, 1.52, 0.61, -0.15, -1.07, -1.74], "images_eV": [0.21, 0.28, 0.46, 0.0, 0.75, 1.11, 0.42, 0.06], "images_cell_moment_muB": [1.0, 1.1, 1.1, 0.0, 2.0, 2.0, 1.9, 2.0], "its_dips_relaxed": [{"minimum_eV": 0.0, "height_A": 1.52, "nearest_neighbours_A": {"Ti": [2.56, 2.56, 2.57]}}]}, {"minimum_eV": 0.06, "height_A": -1.74, "nearest_neighbours_A": {"S": [2.25, 2.25, 2.25], "Ti": [2.72, 2.73, 2.75]}}], "crosses_this_far_from_the_axis_A": 0.0}, "structures": {"about": "Cartesian positions in Å, from r²SCAN+rVV10, of the guest and of 24 of the sheet's atoms about its way.", "cell": [[13.645, 0.0, 0.0], [-6.822, 11.817, 0.0], [0.0, 0.0, 17.0]], "empty": ["Ti -1.99 1.11 -0.25", "S -1.68 -0.97 -1.39", "S -1.72 2.87 1.35", "S -3.55 2.06 -1.51", "Ti -0.02 -2.27 -0.25", "S 1.62 -2.92 1.35", "S 0.01 -4.10 -1.51", "Ti 2.00 1.15 -0.21", "S 3.35 0.04 1.37", "S 1.65 -0.95 -1.35", "Ti 0.01 3.92 -0.02", "S 1.71 2.89 1.37", "S 0.00 1.90 -1.35", "S -1.72 4.93 -1.38", "Ti 3.41 -1.94 -0.01", "S 3.41 -3.95 -1.38", "S 5.14 -0.98 -1.38", "S 3.56 2.05 -1.51", "S 1.72 4.94 -1.39", "S -3.34 0.03 1.36", "S -5.14 -0.99 -1.39", "Ti -3.42 -1.97 0.00", "S -1.64 -2.91 1.36", "S -3.42 -3.96 -1.38"], "landing_from_above": ["Pd 0.01 0.00 1.44", "Ti -1.73 1.00 -0.17", "S -1.73 -1.00 -1.50", "S -1.66 2.88 1.38", "S -3.47 2.01 -1.42", "Ti 0.00 -2.00 -0.18", "S 1.66 -2.88 1.37", "S 0.00 -4.01 -1.42", "Ti 1.72 1.00 -0.17", "S 3.32 0.00 1.37", "S 1.73 -1.00 -1.50", "Ti 0.00 3.94 -0.02", "S 1.66 2.88 1.38", "S 0.00 2.00 -1.50", "S -1.73 4.93 -1.39", "Ti 3.41 -1.97 -0.02", "S 3.40 -3.96 -1.39", "S 5.13 -0.97 -1.39", "S 3.47 2.01 -1.42", "S 1.73 4.93 -1.39", "S -3.32 0.00 1.38", "S -5.13 -0.96 -1.39", "Ti -3.41 -1.97 -0.02", "S -1.66 -2.88 1.37", "S -3.40 -3.96 -1.39"], "landing_from_below": ["Pd 0.00 0.01 -1.91", "Ti -1.95 1.15 -0.37", "S -1.92 -1.11 -1.56", "S -1.70 2.81 1.31", "S -3.59 2.06 -1.55", "Ti 0.01 -2.27 -0.37", "S 1.58 -2.88 1.32", "S 0.00 -4.14 -1.56", "Ti 1.95 1.14 -0.38", "S 3.28 0.08 1.30", "S 1.92 -1.11 -1.56", "Ti 0.00 3.97 0.07", "S 1.70 2.81 1.31", "S 0.00 2.24 -1.57", "S -1.72 5.00 -1.33", "Ti 3.42 -2.00 0.06", "S 3.46 -3.98 -1.33", "S 5.18 -0.99 -1.32", "S 3.58 2.07 -1.55", "S 1.72 4.99 -1.33", "S -3.29 0.08 1.30", "S -5.18 -0.99 -1.33", "Ti -3.41 -1.99 0.04", "S -1.58 -2.89 1.31", "S -3.45 -3.99 -1.34"], "top_of_the_path": ["Pd -0.01 -0.01 -0.23", "Ti -2.09 1.27 -0.20", "S -1.78 -1.05 -1.45", "S -1.74 2.92 1.38", "S -3.64 2.10 -1.55", "Ti 0.01 -2.48 -0.22", "S 1.65 -2.97 1.36", "S 0.00 -4.23 -1.58", "Ti 2.09 1.26 -0.21", "S 3.38 0.06 1.35", "S 1.78 -1.04 -1.44", "Ti 0.00 4.00 0.03", "S 1.74 2.92 1.38", "S 0.00 2.07 -1.42", "S -1.71 4.98 -1.36", "Ti 3.40 -1.99 0.00", "S 3.45 -3.98 -1.38", "S 5.15 -0.99 -1.36", "S 3.64 2.09 -1.55", "S 1.71 4.97 -1.36", "S -3.38 0.07 1.35", "S -5.15 -0.98 -1.37", "Ti -3.38 -1.98 -0.01", "S -1.64 -2.97 1.36", "S -3.45 -3.98 -1.38"]}, "run_times": ["relaxation with r²SCAN+rVV10 in our DFT code (3 atoms): 6 s on 8 vCPUs (AMD EPYC).", "starting structures, relaxed by the learned potential PET-MAD-S 1.6 (47 atoms): 35 s on 4 vCPUs (AMD EPYC).", "r²SCAN+rVV10 relaxations in our DFT code, with searches for lower electronic states, 25 runs (47 to 48 atoms): 90 to 460 s each on 16 vCPUs (AMD EPYC, Intel Xeon).", "a search for resting places and paths, by the learned potential PET-MAD-S 1.6 (48 atoms): 383 s on 8 vCPUs (AMD EPYC).", "r²SCAN+rVV10 climbing elastic band in our DFT code, with a search for lower electronic states at its top, 2 runs (48 atoms): 916 to 968 s each on 16 vCPUs (AMD EPYC, Intel Xeon).", "single points in our DFT code, with searches for lower electronic states, by r²SCAN+rVV10, rev-vdW-DF2, RPBE, 5 runs (1 to 48 atoms): 144 to 853 s each on 16 vCPUs (AMD EPYC).", "HSE06+rVV10 single point in our DFT code, started from r²SCAN+rVV10's, with searches for lower electronic states, 5 runs (1 to 48 atoms): 21 to 49 s each on one H200.", "single points in our DFT code, with searches for lower electronic states, by r²SCAN+rVV10 (47 atoms): 247 s on 16 vCPUs (AMD EPYC).", "r²SCAN+rVV10 relaxation of the solid metal in our DFT code (1 atoms): 17 s on 8 vCPUs (AMD EPYC)."]}